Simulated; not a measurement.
{"molecule": "Rh(MeCp)2", "what": "How bis(methylcyclopentadienyl)rhodium ionises, takes up an electron and breaks into ions, in the gas", "formula": "C12H14Rh", "ligands": {"MeCp": "methylcyclopentadienyl"}, "about": "Each species is calculated as one molecule in vacuum, in its lowest form found. Molecules are chosen to fill series, and some have never been made.", "series": ["The ions of M(MeCp)2, in the gas", "The ions of RhX2, in the gas", "Ions by the loss of MeCp from M(MeCp)2, in the gas", "Ions by the loss of X from RhX2, in the gas"], "method": {"program": "PySCF 2.15.1, with density fitting. Our own code converges most of its orbitals, by direct minimisation, moves the atoms, and does some of its sums in a faster order.", "structures": "Relaxed in ωB97X-D3(BJ) and def2-TZVP (def2-SVP on C and H past 12 atoms), with core potentials beyond Kr, and with diffuse s and p functions for an anion. Differences of its forces gave the harmonic vibrations. Hirshfeld's charges and spins rest on spherical, spin-restricted Hartree–Fock atoms in their ground configurations, with fractional fillings.", "search": "A neutral's shapes, conformers and spins were searched with the learned potential OrbMol-v2, and then with DFT. Each ion was relaxed in its likely spins, first in def2-SVP, from the neutral's structure, from forms that the potential proposed and, with up to 8 atoms, from stretched and bent ones. It's the lowest form that any start reached, even if its bonds changed. Other isomers weren't searched for, and may lie lower.", "energies": "Differences of single points on those structures, with all electrons and scalar relativity (X2C), in x2c-TZVPPall with diffuse s, p and d functions (on H, x2c-TZVPall with a diffuse s). Each electronic state is the lowest found in ωB97X-D3(BJ), and the other methods start from it. Open shells are unrestricted, and so is a singlet where that was found to lower it. The main method is ωB97M-V, whose VV10 term is added after convergence, and B2GP-PLYP is a double hybrid. Each species has the spin that is lowest in ωB97M-V, unless all three other functionals put another lower. PBE0, and r²SCAN more so, tend to spread a hole or an extra electron too widely, which makes such ions too stable. An anion counts only if it holds its electron, in ωB97M-V and at its own structure, since the energy of one that doesn't depends on the basis.", "shared_terms": "Every method's value includes the same spin–orbit shift, from two-component X2C with Boettger's screening, in a split-valence basis, with 30% exact and 70% non-collinear Slater exchange, whose spin part is scaled where a transition metal's spin would otherwise change. In tests that scaling itself lowered a state by up to 0.14 eV (2% of an ionisation energy), and which states had it isn't recorded. The shift can also miss much of a degenerate level's lowering, which matters most in small radicals of heavy metals. Adiabatic values and thresholds are for 0 K, with the same unscaled zero-point energies. Vertical ones have none. An affinity is positive where the anion lies below the neutral.", "neutrals_whose_search_was_refined_in_PBE0-D3(BJ)_in_dft": ["Rh(MeCp)", "MeCp"]}, "checks_against_measurements": ["On 24 measured vertical ionisation energies of transition metals' compounds (d⁰ and d¹⁰ halides and oxides, metallocenes and two carbonyls), ωB97M-V is off by a mean of 0.22 eV (2.3%), which passes the limit of 5% that was set beforehand, as do its trends. It had no case like this one, so this counts as unchecked.", "On 23 measured adiabatic ionisation energies of transition metals' compounds (small oxides, carbonyls, Cp compounds and three monofluorides), ωB97M-V is off by a mean of 0.22 eV (2.9%), which passes the limit of 5% that was set beforehand, as do its trends. It had no case like this one, so this counts as unchecked.", "On 36 measured adiabatic electron affinities of transition metals' compounds (mostly oxides and carbonyls, with only two halides), ωB97M-V is off by a mean of 0.20 eV (9.8%), which passes the limit of 12% that was set beforehand, as do its trends. It had no case like this one, so this counts as unchecked.", "On 14 measured vertical detachment energies (two thirds of them of metal halides' closed-shell anions), ωB97M-V is off by a mean of 0.13 eV (2.7%), but that is too few to judge. It gave no value for 1 more. Its mean signed error is -2.0%, and its largest is 0.22 eV. Its differences between related molecules are 17% off, and 5 of the 5 that are clearly not zero have the right sign. The other methods' mean errors are PBE0-D3(BJ) 11.1% on 14, r²SCAN-D4 15.0% on 14, B2GP-PLYP-D3(BJ) 5.4% on 14, CCSD(T) 1.2% on 14.", "On 16 measured thresholds of dissociative ionisation (of halomethanes, three hydrides and three carbonyls), ωB97M-V is off by a mean of 0.25 eV (2.1%), which passes the limit of 3% that was set beforehand, as do its trends. It had no case like this one, so this counts as unchecked.", "Vertical affinities and the other thresholds have no check of their own."], "check_of_the_search": "120 of these molecules, of up to 25 atoms, were drawn at random and calculated again from other starts, with twice the search. Of 63 main-group ones, 59 kept their ionisation energies and adiabatic affinity within 0.05 eV (about 0.5% of an ionisation energy), and in 1 a value changed by over 0.2 eV or only one search found the ion. Of 57 with a transition metal, 54 kept their ionisation energies and adiabatic affinity within 0.05 eV (about 0.5% of an ionisation energy), and in none a value changed by over 0.2 eV or only one search found the ion.", "check_in_a_second_code": "Psi4 1.11 repeated ωB97M-V's single points for 56 small molecules drawn at random, from its own first guess and with no search for the electronic state. Of 99 adiabatic ionisation energies and affinities, 88 agree within 0.02 eV (about 0.2% of an ionisation energy, or 1% of an affinity), and 9 differ by over 0.1 eV. In 8 of those Psi4's total energies are the higher, as they would be if it stopped in a higher state. The median difference is 0.3 meV. ", "doubts": ["Some of these results are doubtful; see the notes after them."], "ionisation": {"vertical_ionisation_energy": {"eV": {"ωB97M-V": 4.84, "PBE0-D3(BJ)": 4.75, "r²SCAN-D4": 4.69, "B2GP-PLYP-D3(BJ)": 4.48}, "agreement": "They agree on its sign, and span 0.36 eV (7% of ωB97M-V's).", "of_which_eV": {"spin–orbit": 0.0}}, "adiabatic_ionisation_energy": {"eV": {"ωB97M-V": 4.63, "PBE0-D3(BJ)": 4.51, "r²SCAN-D4": 4.53, "B2GP-PLYP-D3(BJ)": 4.28}, "agreement": "They agree on its sign, and span 0.35 eV (8% of ωB97M-V's).", "of_which_eV": {"zero-point": 0.14, "spin–orbit": 0.0}}, "the_ion's_relaxation_from_the_neutral's_structure_in_ωB97M-V_eV": -0.35, "the_orbital_that_is_emptied_in_ωB97M-V": {"percent_on": {"C 2p": 53, "Rh 4d": 46}, "rms_radius_Å": 2.0, "without_that_electron_it_is_a": "singlet"}}, "attachment": {"adiabatic_electron_affinity": {"eV": {"ωB97M-V": 0.21, "PBE0-D3(BJ)": 0.09, "r²SCAN-D4": 0.14, "B2GP-PLYP-D3(BJ)": -0.09}, "agreement": "They disagree on its sign, and span 0.30 eV (143% of ωB97M-V's).", "of_which_eV": {"zero-point": 0.12, "spin–orbit": 0.0}}, "anion's_vertical_detachment_energy": {"eV": {"ωB97M-V": 0.92, "PBE0-D3(BJ)": 0.83, "r²SCAN-D4": 0.78, "B2GP-PLYP-D3(BJ)": 0.72}, "agreement": "They agree on its sign, and span 0.20 eV (22% of ωB97M-V's).", "of_which_eV": {"spin–orbit": -0.03}}, "the_extra_electron's_orbital_in_the_relaxed_anion_in_ωB97M-V": {"percent_on": {"Rh 4d": 52, "C 2p": 47}, "rms_radius_Å": 2.1, "without_that_electron_it_is_a": "doublet"}, "notes": ["At the neutral's structure, Rh(MeCp)2⁻ isn't bound in these calculations, so no vertical affinity is given."]}, "breaking": {"a_threshold_is": "The least energy that an electron has to bring, for two parts at rest in their lowest forms. An ion can appear later than that, since no barrier or rate of breaking is calculated, and attachment happens only at the molecule's resonances, which aren't calculated either. A negative threshold means that the step gives out energy. To break a bond into neutrals or an ion pair, an electron usually has to excite the molecule first, which can take several eV more than the energy given. Only the breaks that are listed were calculated, and another, such as one within a ligand or the loss of H2 or HX, may need less.", "breaks": [{"parts": [{"species": "Rh(MeCp)", "name": "(methylcyclopentadienyl)rhodium", "spins": {"Rh(MeCp)": "triplet", "Rh(MeCp)⁺": "doublet", "Rh(MeCp)⁻": "quartet"}, "in_ωB97M-V_eV": {"adiabatic ionisation energy": 6.3, "adiabatic electron affinity": 0.5}}, {"species": "MeCp", "name": "methylcyclopentadienyl radical", "spins": {"MeCp": "doublet", "MeCp⁺": "triplet", "MeCp⁻": "singlet"}, "in_ωB97M-V_eV": {"adiabatic ionisation energy": 8.0, "adiabatic electron affinity": 1.6}}], "thresholds": [{"bond dissociation energy at 0 K": "Rh(MeCp)2 → Rh(MeCp) + MeCp", "eV": {"ωB97M-V": 3.72, "PBE0-D3(BJ)": 3.74, "r²SCAN-D4": 3.85, "B2GP-PLYP-D3(BJ)": 4.21}, "agreement": "They agree on its sign, and span 0.49 eV (13% of ωB97M-V's).", "of_which_eV": {"zero-point": -0.12, "spin–orbit": -0.01}}, {"dissociative ionisation": "e⁻ + Rh(MeCp)2 → Rh(MeCp)⁺ + MeCp + 2 e⁻", "eV": {"ωB97M-V": 10.03, "PBE0-D3(BJ)": 10.0, "r²SCAN-D4": 10.04, "B2GP-PLYP-D3(BJ)": 10.37}, "agreement": "They agree on its sign, and span 0.37 eV (4% of ωB97M-V's).", "of_which_eV": {"zero-point": -0.1, "spin–orbit": -0.01}, "dissociation_energy_of_Rh(MeCp)2⁺_into_these_in_ωB97M-V_eV": 5.39}, {"dissociative ionisation": "e⁻ + Rh(MeCp)2 → Rh(MeCp) + MeCp⁺ + 2 e⁻", "eV": {"ωB97M-V": 11.72, "PBE0-D3(BJ)": 11.64, "r²SCAN-D4": 11.69, "B2GP-PLYP-D3(BJ)": 12.09}, "agreement": "They agree on its sign, and span 0.45 eV (4% of ωB97M-V's).", "of_which_eV": {"zero-point": -0.09, "spin–orbit": -0.01}, "dissociation_energy_of_Rh(MeCp)2⁺_into_these_in_ωB97M-V_eV": 7.09}, {"dissociative attachment": "e⁻ + Rh(MeCp)2 → Rh(MeCp)⁻ + MeCp", "eV": {"ωB97M-V": 3.22, "PBE0-D3(BJ)": 3.12, "r²SCAN-D4": 3.08, "B2GP-PLYP-D3(BJ)": 3.6}, "agreement": "They agree on its sign, and span 0.52 eV (16% of ωB97M-V's).", "of_which_eV": {"zero-point": -0.15, "spin–orbit": -0.01}, "dissociation_energy_of_Rh(MeCp)2⁻_into_these_in_ωB97M-V_eV": 3.43}, {"dissociative attachment": "e⁻ + Rh(MeCp)2 → Rh(MeCp) + MeCp⁻", "eV": {"ωB97M-V": 2.12, "PBE0-D3(BJ)": 2.2, "r²SCAN-D4": 2.35, "B2GP-PLYP-D3(BJ)": 2.56}, "agreement": "They agree on its sign, and span 0.44 eV (21% of ωB97M-V's).", "of_which_eV": {"zero-point": -0.13, "spin–orbit": -0.01}, "dissociation_energy_of_Rh(MeCp)2⁻_into_these_in_ωB97M-V_eV": 2.33}, {"ion pair": "e⁻ + Rh(MeCp)2 → Rh(MeCp)⁺ + MeCp⁻ + e⁻", "eV": {"ωB97M-V": 8.42, "PBE0-D3(BJ)": 8.45, "r²SCAN-D4": 8.53, "B2GP-PLYP-D3(BJ)": 8.72}, "agreement": "They agree on its sign, and span 0.30 eV (4% of ωB97M-V's).", "of_which_eV": {"zero-point": -0.12, "spin–orbit": -0.01}}]}], "notes": ["In ωB97M-V the lowest dissociative ionisation here is e⁻ + Rh(MeCp)2 → Rh(MeCp)⁺ + MeCp + 2 e⁻, at 10.03 eV. It's the lowest in the other methods too.", "In ωB97M-V the lowest dissociative attachment here is e⁻ + Rh(MeCp)2 → Rh(MeCp) + MeCp⁻, at 2.12 eV. It's the lowest in the other methods too."]}, "structures": [{"species": "Rh(MeCp)2", "spin": "doublet", "⟨S²⟩_in_ωB97M-V": 0.76, "spins_relaxed": ["doublet", "quartet"], "starts_relaxed": {"by the learned potential": 38, "by DFT": 5}, "in_ωB97X-D3(BJ)": {"parts": [{"part": "Rh", "count": 1, "Hirshfeld_charge_e": 0.31, "Hirshfeld_spin": 0.63}, {"part": "MeCp", "count": 2, "distances_Å": {"Rh–C": [2.208, 2.241, 2.245, 2.28, 2.286]}, "Hirshfeld_charge_e": -0.15, "Hirshfeld_spin": 0.18}], "angles_degrees": {"MeCp–Rh–MeCp": [178]}, "zero_point_energy_eV": 6.076, "atoms_Å": "Rh 0.000 0.000 0.000; C -1.003 -0.189 2.039; C -1.917 -0.506 0.972; C -2.644 -1.809 0.802; C -2.165 0.698 0.229; C -1.284 1.690 0.719; C -0.568 1.142 1.848; H -0.656 -0.882 2.804; H -2.940 -1.961 -0.246; H -2.013 -2.657 1.107; H -3.559 -1.830 1.418; H -2.846 0.793 -0.616; H -1.192 2.710 0.347; H 0.155 1.679 2.460; C 1.905 -1.243 -0.266; C 0.848 -1.707 -1.117; C 0.268 -3.093 -1.125; C 0.579 -0.680 -2.093; C 1.346 0.453 -1.747; C 2.151 0.113 -0.597; H 2.359 -1.805 0.549; H 0.844 -3.754 -1.794; H -0.774 -3.083 -1.476; H 0.286 -3.533 -0.117; H -0.139 -0.754 -2.909; H 1.349 1.414 -2.262; H 2.872 0.772 -0.114"}}, {"species": "Rh(MeCp)2⁺", "spin": "singlet", "spins_relaxed": ["singlet", "triplet"], "starts_relaxed": {"by the learned potential": 32, "by DFT": 4}, "in_ωB97X-D3(BJ)": {"parts": [{"part": "Rh", "count": 1, "Hirshfeld_charge_e": 0.45}, {"part": "MeCp", "count": 2, "distances_Å": {"Rh–C": [2.161, 2.161, 2.165, 2.166, 2.177]}, "Hirshfeld_charge_e": 0.28}], "angles_degrees": {"MeCp–Rh–MeCp": [179]}, "zero_point_energy_eV": 6.218, "atoms_Å": "Rh 0.000 0.000 0.000; C -0.904 -0.209 1.952; C -1.884 -0.532 0.953; C -2.622 -1.826 0.815; C -2.058 0.642 0.145; C -1.208 1.677 0.649; C -0.492 1.149 1.768; H -0.537 -0.890 2.720; H -2.927 -2.002 -0.226; H -2.011 -2.673 1.155; H -3.533 -1.798 1.433; H -2.729 0.726 -0.710; H -1.116 2.685 0.246; H 0.244 1.683 2.369; C 1.783 -1.208 -0.185; C 0.797 -1.696 -1.108; C 0.225 -3.078 -1.151; C 0.501 -0.619 -2.009; C 1.302 0.512 -1.652; C 2.097 0.147 -0.522; H 2.217 -1.779 0.636; H 0.841 -3.711 -1.811; H -0.799 -3.074 -1.550; H 0.219 -3.538 -0.153; H -0.217 -0.660 -2.829; H 1.301 1.481 -2.150; H 2.809 0.789 -0.004"}}, {"species": "Rh(MeCp)2⁻", "spin": "triplet", "⟨S²⟩_in_ωB97M-V": 2.01, "spins_relaxed": ["singlet", "triplet"], "electronic_energies_of_other_low_spins_over_this_one_eV": {"singlet": {"ωB97M-V": 0.18, "PBE0-D3(BJ)": 0.06, "r²SCAN-D4": 0.02, "B2GP-PLYP-D3(BJ)": -0.25}}, "starts_relaxed": {"by the learned potential": 44, "by DFT": 6}, "in_ωB97X-D3(BJ)": {"parts": [{"part": "Rh", "count": 1, "Hirshfeld_charge_e": 0.28, "Hirshfeld_spin": 1.45}, {"part": "MeCp", "count": 1, "distances_Å": {"Rh–C": [2.293, 2.351, 2.424, 2.53, 2.572]}, "Hirshfeld_charge_e": -0.64, "Hirshfeld_spin": 0.28}, {"part": "MeCp", "count": 1, "distances_Å": {"Rh–C": [2.29, 2.36, 2.417, 2.541, 2.573]}, "Hirshfeld_charge_e": -0.64, "Hirshfeld_spin": 0.28}], "angles_degrees": {"MeCp–Rh–MeCp": [179]}, "zero_point_energy_eV": 5.96, "atoms_Å": "Rh 0.000 0.000 0.000; C -2.222 -0.070 0.766; C -1.877 1.263 0.372; C -2.487 2.043 -0.762; C -0.963 1.767 1.350; C -0.756 0.760 2.337; C -1.532 -0.373 1.978; H -2.936 -0.717 0.251; H -1.773 2.785 -1.156; H -2.760 1.375 -1.595; H -3.401 2.585 -0.451; H -0.515 2.763 1.341; H -0.076 0.829 3.189; H -1.563 -1.326 2.510; C 1.959 0.476 -1.333; C 2.192 -0.553 -0.366; C 3.172 -0.496 0.775; C 1.440 -1.699 -0.780; C 0.762 -1.377 -1.995; C 1.082 -0.036 -2.334; H 2.398 1.475 -1.311; H 4.189 -0.806 0.467; H 2.854 -1.156 1.598; H 3.241 0.526 1.182; H 1.434 -2.668 -0.277; H 0.081 -2.033 -2.541; H 0.683 0.525 -3.182"}}], "notes_on_the_results": {"doubts": ["The methods disagree on the spin of Rh(MeCp)2⁻: the singlet is lower in B2GP-PLYP-D3(BJ), by up to 0.25 eV. The relaxed Rh(MeCp)2⁻ is taken as the triplet in every method.", "The methods disagree on the spin of MeCp⁺: the singlet is lower in ωB97M-V, by up to 0.04 eV. The relaxed MeCp⁺ is taken as the triplet in every method."]}, "run_times": ["search over shapes, conformers and spins, with the learned potential OrbMol-v2 (27 atoms): 216 s on 4 vCPUs (AMD EPYC).", "ωB97X-D3(BJ) relaxations of a neutral species, with its vibrations, and its single points in four functionals and with spin–orbit coupling, and its ions at that structure, its Hartree–Fock orbitals and its dipole in small fields, in PySCF (27 atoms): 4,143 s on 16 vCPUs (AMD EPYC).", "search over the ions' shapes, conformers and spins, with the learned potential OrbMol-v2, 3 runs (13 to 27 atoms): 62 to 362 s each on 4 vCPUs (AMD EPYC).", "ωB97X-D3(BJ) relaxations of a cation, with its vibrations, and its single points in four functionals and with spin–orbit coupling, in PySCF (27 atoms): 1,835 s on 16 vCPUs (AMD EPYC).", "ωB97X-D3(BJ) relaxations of an anion, with its vibrations, and its single points in four functionals and with spin–orbit coupling, in PySCF (27 atoms): 6,401 s on 16 vCPUs (AMD EPYC).", "ωB97X-D3(BJ) relaxations of a neutral species, with its vibrations, and its single points in four functionals and with spin–orbit coupling, and its ions at that structure, its Hartree–Fock orbitals and its dipole in small fields, in PySCF (14 atoms): 1,792 s on 8 vCPUs (AMD EPYC).", "ωB97X-D3(BJ) relaxations of a cation, with its vibrations, and its single points in four functionals and with spin–orbit coupling, in PySCF (14 atoms): 524 s on 8 vCPUs (Intel Xeon).", "ωB97X-D3(BJ) relaxations of an anion, with its vibrations, and its single points in four functionals and with spin–orbit coupling, in PySCF (14 atoms): 1,096 s on 8 vCPUs (AMD EPYC).", "ωB97X-D3(BJ) relaxations of a neutral species, with its vibrations, and its single points in four functionals and with spin–orbit coupling, and its ions at that structure, its Hartree–Fock orbitals and its dipole in small fields, in PySCF (13 atoms): 669 s on 4 vCPUs (AMD EPYC).", "ωB97X-D3(BJ) relaxations of a cation, with its vibrations, and its single points in four functionals and with spin–orbit coupling, in PySCF (13 atoms): 481 s on 4 vCPUs (AMD EPYC).", "ωB97X-D3(BJ) relaxations of an anion, with its vibrations, and its single points in four functionals and with spin–orbit coupling, in PySCF (13 atoms): 534 s on 4 vCPUs (AMD EPYC)."]}